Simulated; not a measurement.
{"formula": "BaZnTe2O7", "space_group": "Ama2", "property": "dielectric response", "method": {"name": "r²SCAN perturbation theory, at 0 K", "program": "dft", "known_error": "In our tests against measurements, in r²SCAN, electronic permittivities of main-group and closed-shell compounds were typically 4% too high (65 crystals), and static ones under 20 were 4% off (85, mostly measured at room temperature)."}, "notes": ["The indices and the reflectance, at normal incidence, hold well below the gap and above the vibrations, and the polarisability is by Clausius and Mossotti's relation. A single permittivity is a mean over directions, and the single index and the reflectance follow from the mean electronic permittivity. The principal indices are listed lowest first, and the birefringence is their spread.", "Tensors have x along a and y in the plane of a and b, and a Born tensor is that of the atom at its site's listed position, with a row for each direction of the field. An element's sites are numbered in the structure's order.", "The listed frequencies are harmonic, at Γ and transverse, with each degenerate set given once. Stability away from Γ wasn't calculated.", "The static permittivity is for a cell that keeps its shape, so it leaves out any part from a piezoelectric strain.", "The values leave out spin–orbit coupling.", "The remaining notes are on the crystal's structure and ground state.", "The gap of an oxide of Zn, Cd, In or tetravalent Sn in r²SCAN is often half the real one."], "structure": {"cell": {"a": 5.56, "b": 15.405, "c": 7.323}, "sites": [["Ba", "4b", 0.25, 0.2105, 0], ["Zn", "4b", 0.25, 0.1152, 0.4838], ["Te", "4b", 0.25, 0.4223, 0.7385], ["Te", "4b", 0.25, 0.4266, 0.2547], ["O", "4a", 0, 0, 0.1287], ["O", "4b", 0.25, 0.3654, 0.4985], ["O", "4b", 0.25, 0.4841, 0.9669], ["O", "8c", 0.006, 0.1443, 0.6894], ["O", "8c", 0.0061, 0.3442, 0.8092]], "relaxed_in": "r²SCAN", "starting_structure": "a measured one from the Crystallography Open Database"}, "values": {"static_permittivity": 14.5, "electronic_permittivity": 3.98, "ionic_permittivity": 10.5, "refractive_index": 1.99, "principal_refractive_indices": [1.871, 2.011, 2.093], "birefringence": 0.222, "reflectance_below_the_gap": 0.11, "electronic_polarisability_Å3_per_formula_unit": 18.6, "static_permittivity_tensor": [[15.2, 0, 0], [0, 9.27, 0], [0, 0, 19.0]], "electronic_permittivity_tensor": [[4.05, 0, 0], [0, 3.5, 0], [0, 0, 4.38]], "born_charges_e": [{"site": "Ba", "mean": 2.85, "tensor": [[2.6, 0, 0], [0, 3.18, -0.17], [0, -0.13, 2.77]]}, {"site": "Zn", "mean": 2.31, "tensor": [[2.95, 0, 0], [0, 1.65, -0.06], [0, -0.09, 2.33]]}, {"site": "Te1", "mean": 5.23, "tensor": [[5.62, 0, 0], [0, 4.28, -0.58], [0, 1.14, 5.8]]}, {"site": "Te2", "mean": 3.62, "tensor": [[3.03, 0, 0], [0, 2.26, -0.39], [0, -1.3, 5.58]]}, {"site": "O1", "mean": -2.15, "tensor": [[-2.67, 1.15, 0], [0.91, -1.8, 0], [0, 0, -1.96]]}, {"site": "O2", "mean": -2.26, "tensor": [[-1.37, 0, 0], [0, -1.45, 0.05], [0, 0.44, -3.96]]}, {"site": "O3", "mean": -2.1, "tensor": [[-1.28, 0, 0], [0, -1.64, 0.16], [0, -0.25, -3.37]]}, {"site": "O4", "mean": -1.82, "tensor": [[-2.29, -0.7, 0.38], [-0.19, -1.46, 0], [0.31, 0.07, -1.71]]}, {"site": "O5", "mean": -1.94, "tensor": [[-2.15, -0.25, 0.05], [-0.24, -1.77, 0.08], [0.24, 0, -1.89]]}], "infrared_active_frequencies_cm-1": [60, 68, 87, 97, 99, 103, 107, 116, 118, 125, 128, 147, 160, 164, 176, 182, 188, 225, 237, 242, 266, 288, 292, 300, 312, 333, 353, 358, 367, 381, 389, 412, 419, 441, 446, 484, 504, 532, 538, 604, 607, 614, 638, 641, 668, 694, 733, 742, 782, 787], "permittivity_that_each_adds": [0.03, 1.35, 0.32, 0.01, 0.16, 0.07, 0.0, 1.19, 0.44, 0.0, 0.01, 0.01, 1.6, 0.07, 0.0, 0.14, 0.86, 0.06, 0.16, 0.0, 0.23, 0.0, 0.62, 1.32, 0.0, 0.09, 0.11, 0.1, 0.24, 0.02, 0.09, 0.24, 0.01, 0.04, 0.11, 0.03, 0.11, 0.0, 0.04, 0.24, 0.01, 0.0, 0.01, 0.07, 0.06, 0.21, 0.0, 0.0, 0.03, 0.0], "other_optical_frequencies_cm-1": [83, 98, 116, 147, 224, 237, 302, 324, 388, 394, 454, 631, 699], "highest_polar_longitudinal_frequency_cm-1": 797}, "ground_state": {"method": "r²SCAN", "program": "dft", "energy_above_hull_meV_per_atom": 0, "magnetic_order": "none"}, "notes_on_the_results": {"notes": ["Of the 10.5 that the ions add to the mean permittivity, 1.60 comes from the vibration at 160 cm⁻¹ (kinetic energy 54% Te, 25% O and 16% Zn), 1.35 from that at 68 cm⁻¹ (66% O and 25% Ba) and 1.32 from that at 300 cm⁻¹ (86% O). The polar vibrations' mean frequency, weighted by what each adds and taken over inverse squares, is 131 cm⁻¹.", "The lowest optical vibration's kinetic energy is 66% Te, 13% O and 11% Ba, and the highest one's 92% O."]}, "run_times": {"this_property": ["r²SCAN DFPT Γ-point phonons, permittivity and Born charges with their ground state (22 atoms, 48 k-points, further k-points of its own for the field's response): 2.1 min on 16 vCPUs (AMD EPYC)."]}}